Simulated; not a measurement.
{"formula": "La2Rh3AgAs4", "space_group": "P-4m2", "property": "orbital make-up of the electronic states", "method": {"name": "r²SCAN, with Löwdin's projections of the states", "program": "our DFT code", "known_error": "In our tests on 61 crystals, our DFT code and VASP agreed within 0.05 eV on a centre and 1 point on a share nine times in ten, but another choice of orbitals often changes a share by 10 to 60% of itself, and typically moves a centre by 0.1 eV, or by 0.3 for an early metal's d and 0.7 for a metal's p."}, "notes": ["Our DFT code projects the states on free atoms' orbitals, made orthogonal by Löwdin's method, and our own script averages over energy, so counts and shares are approximate.", "A shell's centre is the mean energy of the middle 80% of its filled states, over all its element's atoms, and its marks are the means around their 10% and 90% points. Its count includes its share of the bonds, so a formally empty shell has one too.", "Energies are from the Fermi level, and states are counted down to −12 eV, or −17 for La 5d, As 4s and As 4p. A shell may have gaps between its marks, so its centre is a mean and needn't be a level. Weight in a distant band can pull a mark far out, and the centre too.", "Densities of states are of both spins, and are converged to about 5%, except beside narrow peaks and in dips. Those at the Fermi level are averaged over about 0.1 eV, so beside a steep edge they take in its tail.", "The rest of the states lies in shells that aren't named, such as most elements' outer s, or in no orbital, as between the atoms. Most metals' empty p shells aren't projected on, so their neighbours' counts and shares take in part of that weight.", "The d shell of La is wide enough to take in part of the neighbours' states, so its weight in the filled states and at the Fermi level can be too high.", "The f shell of La is empty in the free atom, so its count is mixed in from other states, and its weight in the filled states and at the Fermi level depends much on the projection."], "values": {"filled_shells": {"La 5d": {"electrons_per_atom": 2.2, "centre_eV": -2.75, "lower_mark_eV": null, "upper_mark_eV": -0.5}, "La 4f": {"electrons_per_atom": 0.2, "centre_eV": -1.82, "lower_mark_eV": -5.3, "upper_mark_eV": -0.2}, "Rh 4d": {"electrons_per_atom": 8.3, "centre_eV": -2.71, "lower_mark_eV": -5.2, "upper_mark_eV": -0.9}, "Ag 4d": {"electrons_per_atom": 9.7, "centre_eV": -5.42, "lower_mark_eV": -6.1, "upper_mark_eV": -3.5}, "As 4s": {"electrons_per_atom": 1.6, "centre_eV": -11.72, "lower_mark_eV": -12.6, "upper_mark_eV": -7.1}, "As 4p": {"electrons_per_atom": 3.5, "centre_eV": -3.95, "lower_mark_eV": -6.1, "upper_mark_eV": -0.9}}, "states_at_the_fermi_level_per_eV_per_atom": 0.47, "mean_states_per_eV_per_atom_in_ranges_from_the_fermi_level": {"−1.5 to 0 eV": 0.69, "−0.3 to 0 eV": 0.54, "0 to 0.3 eV": 0.43, "0 to 1.5 eV": 0.36}, "shares_at_the_fermi_level_percent": {"Rh 4d": 42, "As 4p": 27, "La 5d": 15, "As 4s": 5, "La 4f": 4, "Ag 4d": 2, "the rest": 6}, "states_at_the_fermi_level_per_eV_per_atom_of_its_element": {"La 5d": 0.35, "La 4f": 0.097, "Rh 4d": 0.66, "Ag 4d": 0.097, "As 4s": 0.056, "As 4p": 0.32}}, "structure": {"cell": {"a": 4.395, "c": 9.979}, "sites": [["La", "2g", 0, 0.5, 0.257], ["Rh", "1a", 0, 0, 0], ["Rh", "2g", 0, 0.5, 0.611], ["Ag", "1b", 0.5, 0.5, 0], ["As", "1c", 0.5, 0.5, 0.5], ["As", "1d", 0, 0, 0.5], ["As", "2g", 0, 0.5, 0.8571]], "relaxed_in": "r²SCAN", "starting_structure": "a calculated one from the Alexandria database"}, "ground_state": {"method": "r²SCAN", "program": "our DFT code", "energy_above_hull_meV_per_atom": 57, "magnetic_order": "none"}, "notes_on_the_results": {"notes": ["Part of La 5d lies far down, among the s bands, which pull its lower mark down to −8.8 eV, so that isn't given as a value.", "Within 1.5 eV of the Fermi level the density of states, per eV and atom and averaged over about 0.1 eV, is highest (0.93) at the lower end of that range. Within 1.5 eV of the Fermi level it is lowest (0.27) at +0.90 eV."]}, "run_times": {"this_property": ["Our DFT code, r²SCAN single point with density of states (10 atoms, 256 k-points, 1,575-point k-mesh for the density of states): 37 s on 16 vCPUs (AMD EPYC)."]}}